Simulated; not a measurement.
{"formula": "ScHf2Cu4Si4", "space_group": "Immm", "property": "plasma frequency and Fermi velocity", "method": {"name": "r²SCAN", "program": "The DFT code and BoltzTraP2 26.3.1", "known_error": "In our tests on 28 metals, its plasma frequencies missed the measured ones by 13% in the median and were mostly too high, most of all in the magnets Fe and FeSn, at 1.7 and 2.6 times the measured."}, "notes": ["BoltzTraP2 interpolated the bands from 1455 irreducible k-points. The sums over the Fermi surface are at 300 K, without spin–orbit coupling. The plasma frequency is Drude's, unscreened. All electrons are taken to have one mean free path λ, which isn't calculated. Correlations that make electrons heavier are left out."], "values": {"plasma_frequency_eV": 3.4, "rms_fermi_velocity_1e5_m_per_s": 4.55, "resistivity_times_mean_free_path_1e-16_ohm_m2": 20.9, "lowest_plasma_frequency_eV": 2.63, "highest_plasma_frequency_eV": 4.02, "resistivity_times_mean_free_path_along_best_axis_1e-16_ohm_m2": 14.0, "resistivity_times_mean_free_path_along_worst_axis_1e-16_ohm_m2": 31.2}, "structure": {"cell": {"a": 3.907, "b": 6.377, "c": 12.954}, "sites": [["Sc", "2a", 0, 0, 0], ["Hf", "4j", 0.5, 0, 0.3762], ["Cu", "8l", 0, 0.3063, 0.3285], ["Si", "4h", 0, 0.1899, 0.5], ["Si", "4i", 0, 0, 0.2162]], "relaxed_in": "r²SCAN", "starting_structure": "a calculated one from the Open Quantum Materials Database"}, "ground_state": {"method": "r²SCAN", "program": "dft", "energy_above_hull_meV_per_atom": 13, "magnetic_order": "none"}, "notes_on_the_results": {"notes": ["The plasma frequency is 4.02 eV along b, 3.41 along a and 2.63 along c, with a root mean square of 3.40. On their own k-mesh, these sums have 0.31 states per eV and atom at the Fermi level.", "The resistivity times λ is 14.0 × 10⁻¹⁶ Ω m² along b, 24.9 along a and 31.2 along c, with a harmonic mean of 20.9."]}, "run_times": {"this_property": ["r²SCAN single point with band energies, 8 runs (11 atoms, 288 k-points): from 10 s (bands at 93 k-points) to 24 s (bands at 320 k-points) on 16 vCPUs (AMD EPYC), summing to 2.6 min.", "BoltzTraP2, band interpolation and Boltzmann transport, 4 runs (11 atoms, 5 bands): from 4 s (93 irreducible k-points) to 14 s (1,455 irreducible k-points) on 4 vCPUs (AMD EPYC), summing to 27 s.", "Together these used 44 vCPU-minutes."]}}